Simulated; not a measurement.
{"formula": "Mg2Pd3Si", "space_group": "R-3m", "property": "band gap", "method": {"name": "HSE06, without phonons or spin–orbit coupling", "program": "dft", "known_error": "In our tests HSE06 closed several narrow gaps, of up to 0.3 eV, and an optical one of 0.75 eV. A zero can also be false where the real crystal has a lower symmetry."}, "structure": {"cell": {"a": 5.427, "c": 11.268}, "sites": [["Mg", "6c", 0, 0, 0.3723], ["Pd", "9d", 0.5, 0, 0.5], ["Si", "3a", 0, 0, 0]], "relaxed_in": "r²SCAN", "starting_structure": "a calculated one from the Alexandria database"}, "values": {"band_gap_eV": 0.0}, "ground_state": {"method": "r²SCAN", "program": "dft", "energy_above_hull_meV_per_atom": 8, "band_gap_eV": 0.0, "magnetic_order": "none"}, "run_times": {"this_property": ["HSE06 single point with band energies (6 atoms, 175 k-points, bands at 11 k-points): 19 s on 16 vCPUs (AMD EPYC)."]}}